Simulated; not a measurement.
{"formula": "Ag3In5", "space_group": "P6_3/mcm", "property": "plasma frequency and Fermi velocity", "method": {"name": "r²SCAN", "program": "The DFT code and BoltzTraP2 26.3.1", "known_error": "In our tests on 28 metals, its plasma frequencies missed the measured ones by 13% in the median and were mostly too high, most of all in the magnets Fe and FeSn, at 1.7 and 2.6 times the measured."}, "notes": ["BoltzTraP2 interpolated the bands from 324 irreducible k-points. The sums over the Fermi surface are at 300 K, without spin–orbit coupling. The plasma frequency is Drude's, unscreened. All electrons are taken to have one mean free path λ, which isn't calculated. Correlations that make electrons heavier are left out."], "structure": {"cell": {"a": 8.54, "c": 5.728}, "sites": [["Ag", "6g", 0.4175, 0, 0.25], ["In", "4d", "1/3", "2/3", 0], ["In", "6g", 0.771, 0, 0.25]], "relaxed_in": "r²SCAN", "starting_structure": "a calculated one from the Alexandria database"}, "values": {"plasma_frequency_eV": 6.0, "rms_fermi_velocity_1e5_m_per_s": 9.82, "resistivity_times_mean_free_path_1e-16_ohm_m2": 14.6, "lowest_plasma_frequency_eV": 5.13, "highest_plasma_frequency_eV": 6.39, "resistivity_times_mean_free_path_along_best_axis_1e-16_ohm_m2": 13.1, "resistivity_times_mean_free_path_along_worst_axis_1e-16_ohm_m2": 18.7}, "ground_state": {"method": "r²SCAN", "program": "dft", "energy_above_hull_meV_per_atom": 109, "magnetic_order": "none"}, "notes_on_the_results": {"notes": ["The plasma frequency is 6.39 eV in the ab plane and 5.13 along c, with a root mean square of 6.00. On their own k-mesh, these sums have 0.32 states per eV and atom at the Fermi level.", "The resistivity times λ is 13.1 × 10⁻¹⁶ Ω m² in the ab plane and 18.7 along c, with a harmonic mean of 14.6."]}, "run_times": {"this_property": ["r²SCAN single point with band energies, 7 runs (16 atoms, 175 k-points): from 18 s (bands at 70 k-points) to 73 s (bands at 320 k-points) on 16 vCPUs (Intel Xeon), summing to 4.6 min.", "BoltzTraP2, band interpolation and Boltzmann transport, 4 runs (16 atoms, 9 bands): from 13 s (35 irreducible k-points) to 17 s (324 irreducible k-points) on 4 vCPUs (Intel Xeon), summing to 61 s.", "Together these used 78 vCPU-minutes."]}}